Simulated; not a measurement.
{"formula": "ThB2C", "space_group": "R-3m", "property": "Seebeck coefficient against doping and temperature", "of": {"carriers": "holes"}, "method": {"name": "Boltzmann equation at a constant relaxation time, on r²SCAN's bands with spin–orbit coupling", "program": "The DFT code and BoltzTraP2 26.3.1", "known_error": "In our tests on six undoped semimetals at 300 K, it had the wrong sign in four, and missed the measured coefficients by 9 to 177 μV/K. In later tests with the DFT code on ScAs and WSi₂, whose bands overlap by over 1 eV, it had the right signs, and missed their small coefficients by up to 7 μV/K. Our only test on a doped crystal whose bands overlap by over 0.1 eV in r²SCAN was Cu₃SbSe₄, which is really a semiconductor, and there it missed measured coefficients by up to 340 μV/K."}, "notes": ["Each mass is that of one parabolic band with as many holes and the same conductivity or Seebeck coefficient. Those are of the holes alone, and count the undoped crystal's own among them.", "The values without an axis are for grains of all orientations side by side.", "While one sign of carrier conducts, the coefficient depends on how the relaxation time changes with energy, and not on its length. The second set of values has scattering in proportion to the density of states, which in doped crystals missed measurements by more, nearly always falling short, and sometimes had the wrong sign. Among undoped semimetals it had the measured sign in CoSi, NbP, NbAs, TaAs and ScAs, but on r²SCAN's bands not in Fe₂VAl.", "Doping only moves the Fermi level in the static crystal's bands, which is crude at 10²¹ per cm³. Phonon drag and polarons are left out, and whether the crystal can be so doped or so heated isn't calculated."], "caution": "Some of these results are doubtful; see the notes after them.", "structure": {"cell": {"a": 6.7, "c": 11.484}, "sites": [["Th", "3a", 0, 0, 0], ["Th", "6c", 0, 0, 0.3157], ["B", "18g", 0.2767, 0, 0.5], ["C", "9d", 0.5, 0, 0.5]], "relaxed_in": "r²SCAN", "starting_structure": "a calculated one from the Materials Project"}, "values": {"seebeck_coefficient_microvolt_per_K": null}, "ground_state": {"method": "r²SCAN", "program": "dft", "energy_above_hull_meV_per_atom": 0, "magnetic_order": "none"}, "notes_on_the_results": {"notes": ["The interpolation misses further points by about 16 meV, which is more than our check allows. So the figures are only a guide, and aren't counted as this crystal's values.", "The undoped crystal's own electrons and holes change the coefficient by 10 μV/K or more up to 10²¹ per cm³ at 300 K, up to 10²¹ at 600 K and up to 10²¹ at 900 K, and the second set's often at heavier doping and lower temperature too. Those values, of which some even have their sign reversed, hang on the overlap, and on giving electrons and holes the same relaxation time. r²SCAN can close a real gap.", "The bands have an overlap of 0.67 eV, against an overlap of 0.77 eV without spin–orbit coupling. A narrow gap or an overlap can change much with the method, and these results with it. r²SCAN puts empty f bands too low and filled ones too high, so these results would be unreliable if the narrow f bands of Th lay near a band edge, which this calculation doesn't tell.", "Within 0.3 eV of their top, the valence bands have maxima at a point near k = (0, 0, 1.04) (2 valleys), at a point near k = (0, 0, 0.58) (2 valleys, 0.21 eV lower) and at a point near k = (0.01, 0.12, 0.18) (2 valleys, 0.23 eV lower). Here k is in the reciprocal axes of the conventional cell. Valleys with a barrier of under 15 meV between them count as one.", "BoltzTraP2 interpolated the bands from 822 k-points that symmetry leaves distinct, and misses further points in and around the overlap by about 16 meV.", "If the real crystal has a gap, even HSE06 may leave it too narrow or closed, since the structure was relaxed without one, which can move the bonds that set it.", "The undoped values hang on the overlap, and the coefficient above all on the assumption that electrons and holes have the same relaxation time.", "No doping that was calculated gives the coefficient the carriers' own sign, so they have no power factor."]}, "run_times": {"this_property": ["r²SCAN+SOC single point with band energies, 4 runs (12 atoms, 400 k-points): from 33 s (bands at 44 k-points) to 60 s (bands at 263 k-points) on 16 vCPUs (Intel Xeon), summing to 3.1 min.", "BoltzTraP2, band interpolation and Boltzmann transport (12 atoms, 10 bands, 822 irreducible k-points): 33 s on 4 vCPUs (AMD EPYC).", "BoltzTraP2, band interpolation and search for valleys (12 atoms, 10 bands, 822 irreducible k-points): 27 s on 4 vCPUs (AMD EPYC).", "Together these used 53 vCPU-minutes."]}}